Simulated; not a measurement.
{"formula": "Cu2B2SeS3", "space_group": "C2", "property": "point defect", "of": {"defect": "Si on B's site"}, "method": {"name": "DD-RSH-CAM supercell at one k-point, with the atoms held where r²SCAN left them after a search in PBEsol, and corrected for its size", "program": "VASP 6.6.1, with our DFT code for the band gap and the permittivities, and pydefect 0.10.1 for the correction", "known_error": "Seventeen donors' levels were 0.19 eV from measured ones on average, but the six deeper than 0.1 eV were 0.4 off and the worst 1.7."}, "notes": ["Charges from +1 to −1 were calculated, in a supercell of 64 atoms whose images lie 10.2 Å apart. There, at one mean-value k-point, away from Γ, VASP relaxed ten defect structures with PBEsol, and then, with r²SCAN, the best at each charge that the defect held. A relaxation stops, often at its first step in the second functional, once it is predicted to gain under 4 meV more in the first or 8 meV in the second, and that gain is counted. One that runs out of steps may have up to 50 meV left. The size correction (after Kumagai and Oba) uses a static permittivity of 9.2 to 9.5 by axis.", "Only the nearest neighbours are listed, so longer bonds may be left out.", "The remaining notes are on the crystal's structure and ground state.", "r²SCAN puts Cu's and Ag's filled d levels too high, so such a compound's gap is typically 0.6 to 1.1 eV too narrow, and can close."], "values": {"host_band_gap_eV": 2.89, "stable_charges": [1, -1], "transition_levels": [{"charges": "+1/-1", "above_valence_band_eV": 2.31, "below_conduction_band_eV": 0.58}]}, "structure": {"cell": {"a": 10.436, "b": 5.014, "c": 5.116, "beta": 118.37}, "sites": [["Cu", "4c", 0.1335, 0, 0.8728], ["B", "4c", 0.1283, 0.5226, 0.3879], ["Se", "2a", 0, 0.3104, 0], ["S", "2b", 0, 0.7168, 0.5], ["S", "4c", 0.2499, 0.7674, 0.3059]], "relaxed_in": "r²SCAN", "starting_structure": "a calculated one from the Open Quantum Materials Database"}, "ground_state": {"method": "r²SCAN", "program": "our DFT code", "energy_above_hull_meV_per_atom": 21, "magnetic_order": "none"}, "notes_on_the_results": {"notes": ["VASP then ran DD-RSH-CAM on three of the defect's structures and on the perfect cell, with the atoms held. Those are the states that were stable in r²SCAN or might become so, and the hybrid hasn't tested any other charge. The valence-band top is the perfect cell's highest level, moved by r²SCAN's step from its k-point to the true top, and the gap of 2.9 eV is DD-RSH-CAM's by our DFT code. DD-RSH-CAM's share of exact exchange falls from 100% at short range to 12% at long range, which is the inverse of the crystal's electronic permittivity, and is half way between at 0.3 Å. In our tests DD-RSH-CAM gives Cu₂O its measured gap, but makes those of CuCl, CuBr and CuI 0.5 to 0.8 eV too wide.", "As the Fermi level rises through the gap, the defect's charge goes from +1 to −1. (+1/−1) lies 2.31 eV above the valence-band top and 0.58 eV below the conduction-band bottom. It takes more than one electron at once (negative U), and there the charge 0 lies 0.15 eV higher.", "Counting from the valence-band top, the study from r²SCAN's energies, in HSE06's gap of 2.6 eV, has (+1/−1) at 2.03 eV. That puts (+1/−1) 0.54 eV below HSE06's conduction-band bottom.", "At a charge of +1, it has 3 S at 2.13 Å and 1 Se at 2.24 Å, where B had 3 S at 1.95 Å and 1 Se at 2.08 Å. At a charge of −1, it has 3 S at 2.19 to 2.23 Å and 2 Cu at 2.43 Å, where B had 3 S at 1.95 Å and 1 Se at 2.08 Å (of which 1 Se is now 3.28 Å away), and lies 1.2 Å off the site."]}, "run_times": {"this_property": ["Our DFT code, r²SCAN DFPT permittivity and Born charges with their ground state (8 atoms, 128 k-points, further k-points of its own for the field's response): 28 s on 4 vCPUs (AMD EPYC 9R45).", "Our DFT code, RPA@r²SCAN dielectric matrix at one q-point with its ground state (8 atoms, 6 k-points, 1,057 empty bands, 150 eV screening cutoff): 28 s on 16 vCPUs (AMD EPYC).", "Our DFT code, DD-RSH-CAM single point (8 atoms, 75 k-points): 41 s on 16 vCPUs (AMD EPYC).", "Our DFT code, DD-RSH-CAM's screened stand-in single point with band energies (8 atoms, 75 k-points, bands at 3 k-points): 59 s on 16 vCPUs (AMD EPYC).", "Our DFT code, r²SCAN single point (8 atoms, 75 k-points): 9 s on 4 vCPUs (AMD EPYC).", "Our DFT code, HSE06 single point with band energies (8 atoms, 75 k-points, bands at 3 k-points): 45 s on 16 vCPUs (AMD EPYC).", "Our DFT code, r²SCAN single point with band energies (8 atoms, 180 k-points, bands at 4 k-points): 15 s on 4 vCPUs (AMD EPYC).", "Our DFT code, r²SCAN DFPT Γ-point phonons, permittivity and Born charges with their ground state (8 atoms, 128 k-points, further k-points of its own for the field's response): 28 s on 16 vCPUs (AMD EPYC).", "pydefect, finite-size charge corrections, 19 runs: 2 to 3 s each on 4 vCPUs, summing to 51 s.", "Its runs, timed or not, include those on the perfect crystal, and the semilocal search for the defect's structures."]}}